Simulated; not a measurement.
{"series": "The size of Ru on a site of Al in metals", "what_changes": "the host", "about": "These values are gathered from the members' own records, and the series may have further members that aren't given here. A pair of members is compared in the methods that have both. The methods disagree on it if two put it in opposite orders, each by more than any stated margin, and it's otherwise too close to tell if one is within that margin. Signs are counted likewise. A percentage is null where the mean size is within the margin. Agreement between methods doesn't show that they're right.", "quantities": [{"quantity": "the relaxation volume, in Å³", "methods_and_checks": ["Plane-wave PAW DFT, from supercells' stresses, with each method on its own lattice. On about 4×4×4 k-points the main method (PBEsol, or RPBE in Fe, Co and Ni) missed 63 measured volumes of solutes and vacancies in elemental metals by just over 25% of their mean size on average, with every clear sign right, which narrowly fails a mark that was set beforehand. It was worst in iron and for both vacancies that were checked, whose contractions came out about twice the measured ones. No compound was checked. The series' departures from straight lines depend on the k-mesh, and are unsure."], "members": [{"member": "B2 NiAl", "PBEsol": 1.3, "r²SCAN": 1.5, "RPBE": 1.5}, {"member": "B2 RuAl", "PBEsol": 1.9, "r²SCAN": 2.4, "RPBE": 2.2}, {"member": "L1₂ Al3Sc", "PBEsol": -2.9, "r²SCAN": -2.6, "RPBE": -2.8}, {"member": "θ-phase CuAl2", "PBEsol": -6.2, "r²SCAN": -5.5, "RPBE": -6.1}], "agreement": {"margin": 0.7, "all methods": {"on_each_member's_sign": {"agree": 4, "disagree": 0}, "on_each_pair's_order": {"agree": 5, "disagree": 0, "too_close_to_tell": 1}}, "r²SCAN against PBEsol": {"on_each_member's_sign": {"agree": 4, "disagree": 0}, "on_each_pair's_order": {"agree": 5, "disagree": 0, "too_close_to_tell": 1}, "mean_difference": 0.425, "mean_absolute_difference_as_percent_of_the_mean_size": 13.8, "mean_absolute_difference_in_changes_between_members_as_percent_of_their_mean_size": 6.0}, "RPBE against PBEsol": {"on_each_member's_sign": {"agree": 4, "disagree": 0}, "on_each_pair's_order": {"agree": 5, "disagree": 0, "too_close_to_tell": 1}, "mean_difference": 0.175, "mean_absolute_difference_as_percent_of_the_mean_size": 5.7, "mean_absolute_difference_in_changes_between_members_as_percent_of_their_mean_size": 2.5}}}]}